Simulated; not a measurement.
{"series": "H that leaves one passivated site, to end in a nearby bond (at H106, a dangling bond on Ge, backed by two Si and one Ge) in a stack of SiO₂ on relaxed Si₀.₇₅Ge₀.₂₅(001), by the charge", "what_changes": "the charge", "about": "These values are gathered from the members' own records, and the series may have further members that aren't given here. A pair of members is compared in the methods that have both. The methods disagree on it if two put it in opposite orders, each by more than any stated margin, and it's otherwise too close to tell if one is within that margin. Signs are counted likewise. A percentage is null where the mean size is within the margin. Agreement between methods doesn't show that they're right.", "quantities": [{"quantity": "the reverse barrier, in eV", "methods_and_checks": [{"for": ["no added charge"], "about": "Plane-wave PAW DFT, with waves that fade out about a cutoff of 510 eV and end at 561, the one k-point (¼, ¼, ¼) and 0.01 eV of Gaussian smearing. A learned potential proposed each route, and r²SCAN and HSE06 each relaxed its ends and its elastic band, unless a member's note says otherwise. The other hybrids are single points on HSE06's path, and the other functionals on r²SCAN's. Each member has its own lowest route, so the partner atoms can differ, as well as what the series changes. A route has a start and an end. Each is this route's own local minimum, with the reactants or the products side by side, and their lowest form can lie well under it. Against 10 measured activation energies of H₂'s reaction with dangling bonds and of the H's loss, with zero-point terms, HSE06 was 0.35 eV off on average (16% of their size). That missed our marks, but beat predicting no change between like cases. The others' mean misses were: HISS 0.36 eV (17%), r²SCAN 0.39 eV (18%). At the Si and Ge of a channel, its barriers counted from H₂ in the gas were on average 0.33 eV too low (21%), and its energies to free an H atom 0.48 eV too high (18%). Some of the measured barriers count from H₂ dissolved in the oxide, which could move that first error by 0.1 eV (6%) either way. Those are all in Si, SiGe, SiC or SiO₂, and no other material's, passivant's or step's energy was checked. On SiO₂ on relaxed Si₀.₇₅Ge₀.₂₅(001): The alloy's order has two planes of pure Si and two of half Ge in turn, which a trend with depth will follow."}, {"for": ["+1"], "about": "Plane-wave PAW DFT, with waves that fade out about a cutoff of 510 eV and end at 561, the one k-point (¼, ¼, ¼) and 0.01 eV of Gaussian smearing. A learned potential proposed each route, and r²SCAN and HSE06 each relaxed its ends and its elastic band, unless a member's note says otherwise. The other hybrids are single points on HSE06's path, and the other functionals on r²SCAN's. Each member has its own lowest route, so the partner atoms can differ, as well as what the series changes. A route has a start and an end. Each is this route's own local minimum, with the reactants or the products side by side, and their lowest form can lie well under it. Against 10 measured activation energies of H₂'s reaction with dangling bonds and of the H's loss, with zero-point terms, HSE06 was 0.35 eV off on average (16% of their size). That missed our marks, but beat predicting no change between like cases. The others' mean misses were: HISS 0.36 eV (17%), r²SCAN 0.39 eV (18%). At the Si and Ge of a channel, its barriers counted from H₂ in the gas were on average 0.33 eV too low (21%), and its energies to free an H atom 0.48 eV too high (18%). Some of the measured barriers count from H₂ dissolved in the oxide, which could move that first error by 0.1 eV (6%) either way. Those are all in Si, SiGe, SiC or SiO₂, and no other material's, passivant's or step's energy was checked. On SiO₂ on relaxed Si₀.₇₅Ge₀.₂₅(001): The alloy's order has two planes of pure Si and two of half Ge in turn, which a trend with depth will follow."}], "members": [{"member": "no added charge", "note": "It breaks Si94–Si101 and Ge102–H213. It forms Si94–H213 and Si101–H213. In HSE06 the path passes a well of at least 0.46 eV, so it is more than one step, and only one of its tops was climbed. In r²SCAN another route's end, with the products placed otherwise, lies 0.26 eV under this one's, so the barrier from there is that much higher.", "HSE06": 0.27, "HISS": 0.33, "r²SCAN": 0.24, "RPBE": 0.19}, {"member": "+1", "note": "It breaks Si94–Si101 and Ge102–H213. It forms Si94–H213 and Si101–H213. In r²SCAN another route's end, with the products placed otherwise, lies 0.26 eV under this one's, so the barrier from there is that much higher.", "HSE06": 0.32, "HISS": 0.43, "r²SCAN": 0.3}], "agreement": {"margin": 0.05, "all methods": {"on_each_member's_sign": {"agree": 2, "disagree": 0}, "on_each_pair's_order": {"agree": 0, "disagree": 0, "too_close_to_tell": 1}}, "HISS against HSE06": {"on_each_member's_sign": {"agree": 2, "disagree": 0}, "on_each_pair's_order": {"agree": 0, "disagree": 0, "too_close_to_tell": 1}, "mean_difference": 0.085, "mean_absolute_difference_as_percent_of_the_mean_size": 28.8, "mean_absolute_difference_in_changes_between_members_as_percent_of_their_mean_size": null}, "r²SCAN against HSE06": {"on_each_member's_sign": {"agree": 2, "disagree": 0}, "on_each_pair's_order": {"agree": 0, "disagree": 0, "too_close_to_tell": 1}, "mean_difference": -0.025, "mean_absolute_difference_as_percent_of_the_mean_size": 8.5, "mean_absolute_difference_in_changes_between_members_as_percent_of_their_mean_size": null}}}, {"quantity": "the top's height over the separated reactants, with the site neutral, any molecule in the gas and any carrier at the band edge of Si₀.₇₅Ge₀.₂₅, in eV", "methods_and_checks": [{"for": ["no added charge"], "about": "Plane-wave PAW DFT, with waves that fade out about a cutoff of 510 eV and end at 561, the one k-point (¼, ¼, ¼) and 0.01 eV of Gaussian smearing. A learned potential proposed each route, and r²SCAN and HSE06 each relaxed its ends and its elastic band, unless a member's note says otherwise. The other hybrids are single points on HSE06's path, and the other functionals on r²SCAN's. Each member has its own lowest route, so the partner atoms can differ, as well as what the series changes. A route has a start and an end. Each is this route's own local minimum, with the reactants or the products side by side, and their lowest form can lie well under it. Against 10 measured activation energies of H₂'s reaction with dangling bonds and of the H's loss, with zero-point terms, HSE06 was 0.35 eV off on average (16% of their size). That missed our marks, but beat predicting no change between like cases. The others' mean misses were: HISS 0.36 eV (17%), r²SCAN 0.39 eV (18%). At the Si and Ge of a channel, its barriers counted from H₂ in the gas were on average 0.33 eV too low (21%), and its energies to free an H atom 0.48 eV too high (18%). Some of the measured barriers count from H₂ dissolved in the oxide, which could move that first error by 0.1 eV (6%) either way. Those are all in Si, SiGe, SiC or SiO₂, and no other material's, passivant's or step's energy was checked. On SiO₂ on relaxed Si₀.₇₅Ge₀.₂₅(001): The alloy's order has two planes of pure Si and two of half Ge in turn, which a trend with depth will follow."}, {"for": ["+1"], "about": "Plane-wave PAW DFT, with waves that fade out about a cutoff of 510 eV and end at 561, the one k-point (¼, ¼, ¼) and 0.01 eV of Gaussian smearing. A learned potential proposed each route, and r²SCAN and HSE06 each relaxed its ends and its elastic band, unless a member's note says otherwise. The other hybrids are single points on HSE06's path, and the other functionals on r²SCAN's. Each member has its own lowest route, so the partner atoms can differ, as well as what the series changes. A route has a start and an end. Each is this route's own local minimum, with the reactants or the products side by side, and their lowest form can lie well under it. Against 10 measured activation energies of H₂'s reaction with dangling bonds and of the H's loss, with zero-point terms, HSE06 was 0.35 eV off on average (16% of their size). That missed our marks, but beat predicting no change between like cases. The others' mean misses were: HISS 0.36 eV (17%), r²SCAN 0.39 eV (18%). At the Si and Ge of a channel, its barriers counted from H₂ in the gas were on average 0.33 eV too low (21%), and its energies to free an H atom 0.48 eV too high (18%). Some of the measured barriers count from H₂ dissolved in the oxide, which could move that first error by 0.1 eV (6%) either way. Those are all in Si, SiGe, SiC or SiO₂, and no other material's, passivant's or step's energy was checked. On SiO₂ on relaxed Si₀.₇₅Ge₀.₂₅(001): The alloy's order has two planes of pure Si and two of half Ge in turn, which a trend with depth will follow."}], "members": [{"member": "no added charge", "note": "It breaks Si94–Si101 and Ge102–H213. It forms Si94–H213 and Si101–H213. In HSE06 the path passes a well of at least 0.46 eV, so it is more than one step, and only one of its tops was climbed. In r²SCAN another route's end, with the products placed otherwise, lies 0.26 eV under this one's, so the barrier from there is that much higher.", "HSE06": 2.19, "HISS": 2.46, "r²SCAN": 2.12, "RPBE": 1.89}, {"member": "+1", "note": "It breaks Si94–Si101 and Ge102–H213. It forms Si94–H213 and Si101–H213. In r²SCAN another route's end, with the products placed otherwise, lies 0.26 eV under this one's, so the barrier from there is that much higher.", "HSE06": 2.42, "HISS": 2.48, "r²SCAN": 2.52}], "agreement": {"margin": 0.05, "all methods": {"on_each_member's_sign": {"agree": 2, "disagree": 0}, "on_each_pair's_order": {"agree": 0, "disagree": 0, "too_close_to_tell": 1}}, "HISS against HSE06": {"on_each_member's_sign": {"agree": 2, "disagree": 0}, "on_each_pair's_order": {"agree": 0, "disagree": 0, "too_close_to_tell": 1}, "mean_difference": 0.165, "mean_absolute_difference_as_percent_of_the_mean_size": 7.2, "mean_absolute_difference_in_changes_between_members_as_percent_of_their_mean_size": 91.3}, "r²SCAN against HSE06": {"on_each_member's_sign": {"agree": 2, "disagree": 0}, "on_each_pair's_order": {"agree": 1, "disagree": 0}, "mean_difference": 0.015, "mean_absolute_difference_as_percent_of_the_mean_size": 3.7, "mean_absolute_difference_in_changes_between_members_as_percent_of_their_mean_size": 73.9}}}]}